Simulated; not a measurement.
{"formula": "LiPbRhF6", "space_group": "P-31c", "property": "orbital make-up of the electronic states", "method": {"name": "r²SCAN, with Löwdin's projections of the states", "program": "our DFT code", "known_error": "In our tests on 61 crystals, our DFT code and VASP agreed within 0.05 eV on a centre and 1 point on a share nine times in ten, but another choice of orbitals often changes a share by 10 to 60% of itself, and typically moves a centre by 0.1 eV, or by 0.3 for an early metal's d and 0.7 for a metal's p."}, "notes": ["Our DFT code projects the states on free atoms' orbitals, made orthogonal by Löwdin's method, and our own script averages over energy, so counts and shares are approximate.", "A shell's centre is the mean energy of the middle 80% of its filled states, over all its element's atoms, and its marks are the means around their 10% and 90% points. Its count includes its share of the bonds, so a formally empty shell has one too.", "What a shell has below the lowest energy that is counted, as in the 2s bands of N, O and F, is left out, so its count can be short.", "Energies are from the valence-band top, and states are counted down to −12 eV, or −17 for Pb 6s. A shell may have gaps between its marks, so its centre is a mean and needn't be a level. Weight in a distant band can pull a mark far out, and the centre too.", "The shares of the highest filled and the lowest empty state are means over any states that are degenerate with them. Those within 0.3 eV can differ, since a flatter band nearby can outweigh that state.", "The rest of the states lies in shells that aren't named, such as most elements' outer s, or in no orbital, as between the atoms. Most metals' empty p shells aren't projected on, so their neighbours' counts and shares take in part of that weight.", "These states are calculated without spin–orbit coupling, which would split Pb 6p.", "The remaining notes are on the crystal's structure and ground state.", "In our tests on compounds of Rh, Ir, Pd, Pt or Au with oxygen or a halogen, the gap in r²SCAN was typically 30 to 50% narrower than HSE06's, which may itself be too wide."], "values": {"filled_shells": {"Pb 6s": {"electrons_per_atom": 1.9, "centre_eV": -5.65, "lower_mark_eV": -8.0, "upper_mark_eV": -2.1}, "Pb 6p": {"electrons_per_atom": 0.6, "centre_eV": -5.13, "lower_mark_eV": -6.3, "upper_mark_eV": -2.1}, "Rh 4d": {"electrons_per_atom": 7.1, "centre_eV": -1.96, "lower_mark_eV": -6.1, "upper_mark_eV": -0.2}, "F 2p": {"electrons_per_atom": 5.6, "centre_eV": -4.46, "lower_mark_eV": -6.1, "upper_mark_eV": -2.8}}, "shares_within_0.3_eV_of_the_valence_band_top_percent": {"Rh 4d": 71, "F 2p": 26, "Pb 6s": 2, "the rest": 1}, "shares_within_0.3_eV_of_the_conduction_band_bottom_percent": {"Rh 4d": 63, "F 2p": 24, "Pb 6p": 7, "the rest": 6}, "shares_of_the_highest_filled_state_percent": {"Rh 4d": 62, "F 2p": 31, "Pb 6s": 5, "the rest": 1}, "shares_of_the_lowest_empty_state_percent": {"Rh 4d": 62, "F 2p": 20, "Pb 6p": 11, "the rest": 7}}, "structure": {"cell": {"a": 5.24, "c": 10.681}, "sites": [["Li", "2c", "1/3", "2/3", 0.25], ["Pb", "2b", 0, 0, 0], ["Rh", "2d", "2/3", "1/3", 0.25], ["F", "12i", 0.0077, 0.3653, 0.6464]], "relaxed_in": "r²SCAN", "starting_structure": "a calculated one from the Alexandria database"}, "ground_state": {"method": "r²SCAN", "program": "our DFT code", "energy_above_hull_meV_per_atom": 9, "magnetic_order": "none"}, "run_times": {"this_property": ["Our DFT code, r²SCAN single point with density of states (18 atoms, 108 k-points, 864-point k-mesh for the density of states): 15 s on 16 vCPUs (Intel Xeon)."]}}